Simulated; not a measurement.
{"formula": "CaRh2Sn", "space_group": "Fm-3m", "property": "orbital make-up of the electronic states", "method": {"name": "r²SCAN, with Löwdin's projections of the states", "program": "our DFT code", "known_error": "In our tests on 61 crystals, our DFT code and VASP agreed within 0.05 eV on a centre and 1 point on a share nine times in ten, but another choice of orbitals often changes a share by 10 to 60% of itself, and typically moves a centre by 0.1 eV, or by 0.3 for an early metal's d and 0.7 for a metal's p."}, "notes": ["Our DFT code projects the states on free atoms' orbitals, made orthogonal by Löwdin's method, and our own script averages over energy, so counts and shares are approximate.", "A shell's centre is the mean energy of the middle 80% of its filled states, over all its element's atoms, and its marks are the means around their 10% and 90% points. Its count includes its share of the bonds, so a formally empty shell has one too.", "Energies are from the Fermi level, and states are counted down to −12 eV, or −17 for Sn 5s and Sn 5p. A shell may have gaps between its marks, so its centre is a mean and needn't be a level. Weight in a distant band can pull a mark far out, and the centre too.", "Densities of states are of both spins, and are converged to about 5%, except beside narrow peaks and in dips. Those at the Fermi level are averaged over about 0.1 eV, so beside a steep edge they take in its tail.", "The rest of the states lies in shells that aren't named, such as most elements' outer s, or in no orbital, as between the atoms. Most metals' empty p shells aren't projected on, so their neighbours' counts and shares take in part of that weight.", "The empty d shell of Ca is projected on for the shares, and not for the counts.", "The d shell of Ca is wide enough to take in part of the neighbours' states, so its weight at the Fermi level can be too high.", "These states are calculated without spin–orbit coupling, which would split Sn 5p."], "caution": "The crystal's structure or ground state is in some doubt; see the notes after the results.", "values": {"filled_shells": {"Rh 4d": {"electrons_per_atom": 8.7, "centre_eV": -2.5, "lower_mark_eV": -4.1, "upper_mark_eV": -1.4}, "Sn 5s": {"electrons_per_atom": 1.4, "centre_eV": -8.37, "lower_mark_eV": -9.1, "upper_mark_eV": -3.9}, "Sn 5p": {"electrons_per_atom": 2.9, "centre_eV": -3.74, "lower_mark_eV": -5.0, "upper_mark_eV": -1.2}}, "states_at_the_fermi_level_per_eV_per_atom": 0.3, "mean_states_per_eV_per_atom_in_ranges_from_the_fermi_level": {"−1.5 to 0 eV": 0.45, "−0.3 to 0 eV": 0.16, "0 to 0.3 eV": 0.79, "0 to 1.5 eV": 0.54}, "shares_at_the_fermi_level_percent": {"Rh 4d": 57, "Sn 5p": 23, "Ca 3d": 9, "Sn 5s": 1, "the rest": 9}, "states_at_the_fermi_level_per_eV_per_atom_of_its_element": {"Ca 3d": 0.11, "Rh 4d": 0.34, "Sn 5s": 0.011, "Sn 5p": 0.28}}, "structure": {"cell": {"a": 6.537}, "sites": [["Ca", "4a", 0, 0, 0], ["Rh", "8c", 0.25, 0.25, 0.25], ["Sn", "4b", 0.5, 0.5, 0.5]], "relaxed_in": "r²SCAN", "starting_structure": "a calculated one from the Open Quantum Materials Database"}, "ground_state": {"method": "r²SCAN", "program": "our DFT code", "energy_above_hull_meV_per_atom": 30, "magnetic_order": "none"}, "notes_on_the_results": {"notes": ["Within 1.5 eV of the Fermi level the density of states, per eV and atom and averaged over about 0.1 eV, is highest (1.26) at the lower end of that range. Within 1.5 eV of the Fermi level it is lowest (0.13) at −0.30 eV.", "The remaining notes are on the crystal's structure and ground state.", "Another structure of this formula, one built by analogy with a form of CaRh₂Si, in space group P6_3/mmc, lies 22 meV per atom below the crystal."]}, "run_times": {"this_property": ["Our DFT code, r²SCAN single point with density of states, 2 runs (4 atoms, 10×10×10 k-mesh, 17×17×17 k-mesh for the density of states): 11 to 13 s each on 4 vCPUs (AMD EPYC).", "Of these, the runs added for the analysis of the shells (methods run: r²SCAN) used 44 vCPU-seconds.", "Of these, the runs added for the analysis of the Fermi level (methods run: r²SCAN) used 52 vCPU-seconds.", "A calculation may also rest on runs that weren't added for it."]}}